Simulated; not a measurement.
{"formula": "YMg3Pt", "space_group": "P2_1/m", "property": "relaxed structure and formation energy", "method": {"name": "r²SCAN", "program": "our DFT code", "known_error": "On alloys and other crystals with few anions or none in our tests, it missed measured formation enthalpies by 0.05 eV per atom and volumes by 1.5% on average. Its competing phases and elements may have used any of our builds. Put on one zero, their energies agreed within 0.13 meV per atom in nine of ten, but about one magnetic run in fifty ended in another state."}, "notes": ["A learned potential took the relaxation's first steps, and DFT finished it. No distortion of lower symmetry was looked for, except any that an order of spins or orbitals brings, so the crystal may be unstable against one.", "The values with spin–orbit coupling rest on a further run, with no atom moved. All the others leave it out. In our tests on six compounds, our DFT code and VASP differed by 0.01 eV per atom on average in the coupling's effect on the formation energy.", "The hull is built from a list of measured and predicted phases of these elements, in the same method. Most of those were relaxed by a learned potential and then loosely by DFT, which in a few left the potential's cell as it was.", "In our tests the cohesive energies of 22 transition metals missed by 0.4 eV per atom on average, and a compound carries its elements' errors in proportion.", "The states at the Fermi level are averaged over about 0.1 eV.", "A label such as Mg1 counts that element's sites, in the structure's order.", "The formation energy is relative to hcp Y (ferromagnetic in r²SCAN, unlike the real metal; the moments lower that metal by about 40 meV per Y atom), hcp Mg and fcc Pt.", "Our list of phases has no other structure of this formula, so none was compared."], "values": {"formation_energy_eV_per_atom": -0.574, "energy_above_hull_meV_per_atom": 41, "cohesive_energy_eV_per_atom": 3.56, "band_gap_eV": 0.0, "states_at_fermi_level_per_eV_per_atom": 0.49, "unenhanced_sommerfeld_coefficient_mJ_per_K2_per_mol_of_atoms": 1.15, "density_g_per_cm3": 5.34, "volume_Å3_per_atom": 22.19, "magnetic_order": "none", "formation_energy_with_spin_orbit_eV_per_atom": -0.562, "band_gap_with_spin_orbit_eV": 0.0, "states_at_fermi_level_with_spin_orbit_per_eV_per_atom": 0.5, "dimensions_of_bonding": 3, "is_polar": false, "nearest_neighbours_Å": {"Mg–Pt": 2.75, "Y–Pt": 2.82}, "neighbours": {"Y": "4 Pt (1 at 2.82, 1 at 2.95 and 2 at 3.10 Å), 9 Mg at 3.25 to 3.59 Å and 2 Y at 3.62 Å", "Mg1": "1 Pt at 2.76 Å, 8 Mg at 3.11 to 3.32 Å and 3 Y (2 at 3.57 and 1 at 3.59 Å)", "Mg2": "2 Pt at 2.75 and 2.80 Å, 6 Mg at 2.89 to 3.26 Å and 3 Y (1 at 3.25, 1 at 3.36 and 1 at 3.48 Å)", "Pt": "5 Mg (2 at 2.75, 1 at 2.76 and 2 at 2.80 Å) and 4 Y (1 at 2.82, 1 at 2.95 and 2 at 3.10 Å)"}, "shortest_distances_of_other_pairs_Å": {"Pt–Pt": 3.44}, "lowest_mixture_of_other_formulas": [{"formula": "Y5Mg16Pt5", "space_group": "Cmcm", "share_of_atoms": 0.946, "formation_energy_eV_per_atom": -0.591, "structure_is_by_analogy": true}, {"formula": "YMgPt", "space_group": "Pnma", "share_of_atoms": 0.054, "formation_energy_eV_per_atom": -1.016, "structure_is_from": "our own calculations"}], "energy_above_that_mixture_meV_per_atom": 41}, "structure": {"cell": {"a": 5.437, "b": 5.8, "c": 7.372, "beta": 107.32}, "sites": [["Y", "2e", 0.1103, 0.25, 0.399], ["Mg", "2e", 0.0239, 0.25, 0.897], ["Mg", "4f", 0.4939, 0.5009, 0.7938], ["Pt", "2e", 0.6786, 0.25, 0.5366]], "relaxed_in": "r²SCAN", "before_relaxation": {"source": "a calculated one from the Alexandria database", "space_group": "P2_1/m", "cell": {"a": 5.48, "b": 5.805, "c": 7.404, "beta": 107.69}, "sites": [["Y", "2e", 0.1091, 0.25, 0.3967], ["Mg", "2e", 0.0264, 0.25, 0.8981], ["Mg", "4f", 0.4941, 0.5006, 0.7942], ["Pt", "2e", 0.6803, 0.25, 0.5373]]}}, "notes_on_the_results": {"notes": ["No lower state came from starting with parallel spins."]}, "run_times": {"relaxation_and_ground_state": ["The learned potential PET-MAD, first guess at the structure, which DFT may not use (10 atoms): 12 s on 4 vCPUs (AMD EPYC).", "Our DFT code, r²SCAN single point, 2 runs (10 atoms): 14 s (150 k-points, light settings) and 17 s (48 k-points, spin-polarised) on 4 vCPUs (AMD EPYC).", "Our DFT code, r²SCAN single point, 3 runs (10 atoms): from 8 s to 9 s (both of those: 150 k-points, spin-polarised, light settings) on 16 vCPUs (AMD EPYC), summing to 26 s.", "Our DFT code, r²SCAN relaxation (10 atoms, 200 k-points, 6 steps): 12 s on 16 vCPUs (AMD EPYC).", "Our DFT code, r²SCAN single point with band energies (10 atoms, 200 k-points, bands at 309 k-points): 14 s on 16 vCPUs (AMD EPYC).", "Our DFT code, r²SCAN single point with density of states (10 atoms, 90 k-points, 720-point k-mesh for the density of states): 11 s on 16 vCPUs (AMD EPYC).", "Our DFT code, r²SCAN+SOC single point with density of states (10 atoms, 90 k-points, 720-point k-mesh for the density of states): 30 s on 16 vCPUs (AMD EPYC).", "Together these used 28 vCPU-minutes."]}}